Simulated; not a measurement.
{"formula": "Ba3Hf2O7", "space_group": "I4/mmm", "property": "point defect", "of": {"defect": "K on Ba's site", "site": ["Ba", "4e", 0, 0, 0.1861]}, "method": {"name": "DD-RSH-CAM supercell at one k-point, with the atoms held where r²SCAN left them after a search in PBEsol, and corrected for its size", "program": "VASP 6.6.1, with our DFT code for the band gap and the permittivities, and pydefect 0.10.1 for the correction", "known_error": "Four deep acceptors' levels were 0.4 to 1.2 eV deeper than measured."}, "notes": ["Charges from +1 to −1 were calculated, in a supercell of 108 atoms whose images lie 12.5 Å apart. There, at one mean-value k-point, away from Γ, VASP relaxed eleven defect structures with PBEsol, and then, with r²SCAN, the best at each charge that the defect held. A relaxation stops, often at its first step in the second functional, once it is predicted to gain under 4 meV more in the first or 8 meV in the second, and that gain is counted. One that runs out of steps may have up to 50 meV left. The size correction (after Kumagai and Oba) uses a static permittivity of 22 to 34 by axis. Of two sites it is on the one that is lowest at a charge of −1, by 0.24 eV in PBEsol. Its other charges were started only there, and on another site its levels may differ.", "This K has no valence electron left to give once the defect's charge is −1, so at +1 the further holes are on the host's atoms. Only the nearest neighbours are listed, so longer bonds may be left out.", "The remaining notes are on the crystal's structure and ground state.", "The gap in r²SCAN is typically 20 to 30% too narrow, by our tests."], "caution": "Some of these results are doubtful; see the notes after them.", "values": {"host_band_gap_eV": 6.41, "stable_charges": [1, 0, -1], "transition_levels": [{"charges": "+1/0", "above_valence_band_eV": 1.36, "below_conduction_band_eV": 5.05}, {"charges": "0/-1", "above_valence_band_eV": 1.64, "below_conduction_band_eV": 4.77}]}, "structure": {"cell": {"a": 4.174, "c": 21.815}, "sites": [["Ba", "2a", 0, 0, 0], ["Ba", "4e", 0, 0, 0.1861], ["Hf", "4e", 0, 0, 0.4032], ["O", "2b", 0, 0, 0.5], ["O", "4e", 0, 0, 0.3078], ["O", "8g", 0, 0.5, 0.0958]], "relaxed_in": "r²SCAN", "starting_structure": "a calculated one from the Materials Project"}, "ground_state": {"method": "r²SCAN", "program": "our DFT code", "energy_above_hull_meV_per_atom": 0, "magnetic_order": "none"}, "notes_on_the_results": {"notes": ["VASP then ran DD-RSH-CAM on three of the defect's structures and on the perfect cell, with the atoms held. Those are the states that were stable in r²SCAN or might become so, and the hybrid hasn't tested any other charge. The valence-band top is the perfect cell's highest level, moved by r²SCAN's step from its k-point to the true top, and the gap of 6.4 eV is DD-RSH-CAM's by our DFT code. These values leave out spin–orbit coupling, which narrows the ground state's gap by 0.04 eV. DD-RSH-CAM's share of exact exchange falls from 100% at short range to 24% at long range, which is the inverse of the crystal's electronic permittivity, and is half way between at 0.3 Å. Where a band edge is made of d levels whose shell isn't full, DD-RSH-CAM's gap can be far too wide: by 1 to 3 eV in the monoxides from MnO to NiO (Liu et al., 2020, J. Phys.: Condens. Matter 32, 015502). In our tests it is 0.7 eV too wide in TiO₂, whose shell is empty, and in LiCoO₂, whose cobalt has no moment, it is 6.5 eV where HSE06 gives 4.2.", "As the Fermi level rises through the gap, the defect's charge goes from +1 to 0, then −1. (+1/0) lies 1.36 eV above the valence-band top and 5.05 eV below the conduction-band bottom. (0/−1) lies 1.64 eV above the valence-band top and 4.77 eV below the conduction-band bottom.", "Counting from the valence-band top, the study from r²SCAN's energies, in HSE06's gap of 5.2 eV, has (+1/0) unsettled at 0.14 eV; (0/−1) at 0.79 eV. That puts (0/−1) 4.40 eV below HSE06's conduction-band bottom. That study's energy at a charge of 0 isn't plain r²SCAN's, whose self-interaction tends to spread a carrier. The trapped hole's energy is taken from its orbital, as calculated in the same structure without that carrier.", "At a charge of −1, it has 9 O at 2.71 to 3.09 Å, where Ba had 9 O at 2.66 to 2.95 Å. At a charge of 0, with one unpaired electron and 84% of the atoms' spin on one O, it has 9 O at 2.73 to 3.06 Å, where Ba had 9 O at 2.66 to 2.95 Å. At a charge of +1, it has 9 O at 2.85 to 3.27 Å and 1 Hf at 3.47 Å, where Ba had 9 O at 2.66 to 2.95 Å and 1 Hf at 3.54 Å, and one O atom has moved 1.1 Å off its site, and two O have formed a bond of 1.54 Å.", "At a charge of +1, DD-RSH-CAM leaves a force of 1.3 eV/Å, net of any in the perfect cell, on an atom, so that state might gain up to some tenths of an eV by relaxing. With self-interaction taken out, the study in r²SCAN traps a hole 0.79 eV from the valence-band top, at a charge of 0. Methods can differ by half an eV or more on such a carrier, even on one structure.", "In the study in r²SCAN, the last hole at a charge of +1 is bound hardly more deeply, if at all, than one that traps itself in the perfect crystal, which gains 0.48 eV with its self-interaction avoided. So it may belong or pass to the host, and that charge may not be stable."]}, "run_times": {"this_property": ["Our DFT code, r²SCAN DFPT permittivity and Born charges with their ground state (12 atoms, 64 k-points, further k-points of its own for the field's response): 9 s on 16 vCPUs (AMD EPYC).", "Our DFT code, RPA@r²SCAN dielectric matrix at one q-point with its ground state (12 atoms, 9 k-points, 793 empty bands, 150 eV screening cutoff): 16 s on 16 vCPUs (AMD EPYC).", "Our DFT code, DD-RSH-CAM single point (12 atoms, 25 k-points): 14 s on 16 vCPUs (AMD EPYC).", "Our DFT code, DD-RSH-CAM's screened stand-in single point with band energies (12 atoms, 25 k-points, bands at 5 k-points): 32 s on 16 vCPUs (AMD EPYC).", "Our DFT code, r²SCAN single point (12 atoms, 64 k-points): 14 s on 4 vCPUs (AMD EPYC 7R43).", "Our DFT code, HSE06 single point with band energies (12 atoms, 25 k-points, bands at 5 k-points): 24 s on 16 vCPUs (AMD EPYC).", "Our DFT code, r²SCAN single point with band energies (12 atoms, 147 k-points, bands at 4 k-points): 14 s on 4 vCPUs (Intel Xeon Platinum 8488C).", "Our DFT code, r²SCAN DFPT Γ-point phonons, permittivity and Born charges with their ground state (12 atoms, 64 k-points, further k-points of its own for the field's response): 27 s on 16 vCPUs (Intel Xeon).", "pydefect, finite-size charge corrections, 20 runs: 2 to 4 s each on 4 vCPUs, summing to 48 s.", "Its runs, timed or not, include those on the perfect crystal, and the semilocal search for the defect's structures."]}}